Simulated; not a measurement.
{"formula": "La2NSeF", "space_group": "C2/m", "property": "lattice thermal conductivity", "of": {"temperature_K": 600}, "method": {"name": "the phonons' Boltzmann equation with three-phonon, four-phonon and isotope scattering, and wave-like tunnelling between branches, on forces from r²SCAN", "program": "The DFT code, phono3py 4.13 and FourPhonon 1.3, with our own scripts for the force constants", "known_error": "In our test of r²SCAN near 300 K on 7 crystals with such strongly damped phonons, it was typically a factor of 1.4 from the measured value, and mostly too low."}, "notes": ["The crystal is taken as perfectly ordered, and any mixing of its elements on one kind of site, as in a solid solution, would usually lower the conductivity, and greatly if their masses differ widely.", "The conductivity is a mean over directions, for the perfect lattice as it is at 0 K, whether or not that survives to this temperature.", "The force constants were fitted to the forces in 142 randomly displaced supercells, with Born charges found by perturbation theory with r²SCAN.", "The strongest bonds set the cubic forces' share, which says little of a loosely held atom.", "The carriers' medians are weighted by the heat that each mode carries, and that of the free path needn't be the product of the other two. These medians follow whichever modes still carry the heat, so more scattering can raise them.", "The carriers' speed along a direction is only its part that way, and the figures that name no direction are of the mean.", "Branches are counted from the lowest at each wavevector.", "The phonons' mesh has 1,050 wavevectors, and a listed mode's share of the heat is that of all its equivalent wavevectors together. The modes nearest Γ also stand for the longer waves that the mesh misses, so their shares, and those of the lowest frequencies, depend on the mesh. The four-phonon rates are sampled at random, so the lifetime and share of a mode that is scattered mostly that way can be far off.", "Tunnelling between branches is in the conductivity, and is left out of the shares of the heat and of the medians.", "An element's sites are numbered in the order in which the structure lists them.", "Wavevectors q are in the reciprocal axes of the conventional cell.", "The remaining notes are on the crystal's structure and ground state.", "The gap in r²SCAN is typically 20 to 30% too narrow, by our tests."], "caution": "Some of these results are doubtful; see the notes after them.", "structure": {"cell": {"a": 13.559, "b": 4.073, "c": 9.865, "beta": 125.72}, "sites": [["La", "4i", 0.0628, 0, 0.3286], ["La", "4i", 0.3414, 0, 0.9184], ["N", "4i", 0.4609, 0, 0.8178], ["Se", "4i", 0.3163, 0, 0.3645], ["F", "4i", 0.1541, 0, 0.9294]], "relaxed_in": "r²SCAN", "starting_structure": "a calculated one from the Alexandria database"}, "values": {"conductivity_W_per_m_K": 1.7, "conductivity_by_axis_W_per_m_K": {"a": 1.1, "b": 2.5, "c": 1.4}, "principal_conductivities_W_per_m_K": [1.1, 1.7, 2.5], "isotopically_pure_conductivity_W_per_m_K": 1.8, "conductivity_in_100_nm_grains_W_per_m_K": 1.5, "conductivity_by_axis_within_one_100_nm_grain_W_per_m_K": {"a": 0.89, "b": 2.2, "c": 1.1}, "frequency_below_which_heat_is_carried_in_100_nm_grains_cm-1": {"50%": 56, "90%": 272}, "percent_of_heat_by_the_lowest_three_branches_in_100_nm_grains": 55, "lattice_thermal_diffusivity_mm2_per_s": 0.96, "isochoric_heat_capacity_MJ_per_m3_K": 1.82, "heat_carriers": {"median_free_path_nm": 9.1, "median_speed_km_per_s": 2.1, "median_lifetime_ps": 4.6, "percent_of_heat_capacity_that_carries_half_the_heat": 1.8}, "heat_carriers_along_the_best_direction": {"median_speed_km_per_s": 1.6, "median_lifetime_ps": 3.3, "percent_of_heat_capacity_that_carries_half_the_heat": 2.3}, "heat_carriers_along_the_worst_direction": {"median_speed_km_per_s": 1.3, "median_lifetime_ps": 6.9, "percent_of_heat_capacity_that_carries_half_the_heat": 0.6}, "frequency_below_which_heat_is_carried_cm-1": {"50%": 47, "90%": 178}, "percent_of_heat_by_frequency_cm-1": {"0 to 50": 53, "50 to 100": 21, "100 to 150": 14, "150 to 200": 3, "200 to 250": 0, "250 to 300": 2, "300 to 350": 1, "350 to 400": 2, "over 400": 5}, "percent_of_heat_by_branch": {"1": 24, "2": 23, "3": 15, "4": 4, "5": 2, "6": 3, "7 to 30": 29}, "modes_that_carry_the_most_heat": [{"branch": 3, "at": "q = (1/5, 0, 0)", "equivalent_wavevectors": 2, "frequency_cm-1": 26, "speed_km_per_s": 4.3, "lifetime_ps": 28, "percent_of_heat": 2.3}, {"branch": 3, "at": "q = (0, 0, 1/7)", "equivalent_wavevectors": 2, "frequency_cm-1": 28, "speed_km_per_s": 4.7, "lifetime_ps": 21, "percent_of_heat": 2.1}, {"branch": 2, "at": "q = (1/5, 0, −1/7)", "equivalent_wavevectors": 2, "frequency_cm-1": 14, "speed_km_per_s": 2.6, "lifetime_ps": 64, "percent_of_heat": 1.8}, {"branch": 1, "at": "q = (0, 1/15, 0)", "equivalent_wavevectors": 2, "frequency_cm-1": 10, "speed_km_per_s": 1.8, "lifetime_ps": 110, "percent_of_heat": 1.6}, {"branch": 1, "at": "q = (1/5, 1/15, −1/7)", "equivalent_wavevectors": 4, "frequency_cm-1": 19, "speed_km_per_s": 2.4, "lifetime_ps": 35, "percent_of_heat": 1.5}, {"branch": 2, "at": "q = (1/5, 1/15, −1/7)", "equivalent_wavevectors": 4, "frequency_cm-1": 20, "speed_km_per_s": 2.7, "lifetime_ps": 21, "percent_of_heat": 1.2}, {"branch": 1, "at": "q = (1/5, 0, 0)", "equivalent_wavevectors": 2, "frequency_cm-1": 13, "speed_km_per_s": 2.5, "lifetime_ps": 37, "percent_of_heat": 1.1}, {"branch": 2, "at": "q = (1/5, 0, 0)", "equivalent_wavevectors": 2, "frequency_cm-1": 14, "speed_km_per_s": 2.3, "lifetime_ps": 42, "percent_of_heat": 1.0}], "heat_capacity_weighted_anharmonic_linewidth_percent_of_frequency": 4.9, "cubic_forces_at_classical_thermal_displacements_percent_of_harmonic": 21, "four_phonon_percent_of_heat_carrying_phonons_scattering": 17, "tunnelling_percent_of_conductivity": 15}, "ground_state": {"method": "r²SCAN", "program": "dft", "energy_above_hull_meV_per_atom": 16, "magnetic_order": "none"}, "notes_on_the_results": {"notes": ["The direction of the lowest principal value lies 9° from a.", "The conductivity would be 27% higher without four-phonon scattering, and 2% lower in the relaxation-time approximation.", "Our own correction for the longest sound waves, which phono3py's mesh samples poorly, gives 8% of the conductivity.", "The grains' walls are taken to scatter every phonon. The conductivity in grains includes 0.26 W/(m K) of tunnelling, which was calculated again with the walls' scattering added to the modes' widths. The values by axis within one grain include tunnelling.", "Tunnelling isn't calculated again for the mean values without four-phonon scattering and with one isotope of each element, but is held at 0.26 W/(m K).", "By the fitted force constants, the lowest optical mode at Γ is 65 cm⁻¹, with 90% of its kinetic energy on La (68% on La1 and 23% on La2); and the lowest mode of the waves that double the cell, at the zone-boundary point q = (1, 0, 0), is 24 cm⁻¹, with 65% of its kinetic energy on La (49% on La1 and 16% on La2) and 30% on Se. Under 40 cm⁻¹ the fit can be off by tens of cm⁻¹, and can hide a weak instability. A mode can be low because its atoms are heavy, so these shares needn't show which atom is held most loosely.", "At 600 K its phonons are strongly damped. Heat then also shifts their frequencies, which is left out, and can change the value by a third or more.", "A separate calculation of its harmonic spectrum, by frozen waves, found no imaginary mode at its own wavevectors."]}, "run_times": {"this_property": ["Drawing of randomly displaced supercells: 2 s on 4 vCPUs (AMD EPYC).", "r²SCAN single point, 122 runs: from 12 s (30 atoms, 4 k-points) to 38 s (50 atoms, 4 k-points) on 4 vCPUs (AMD EPYC), summing to 49 min.", "r²SCAN single point, 24 runs: from 9 s (40 atoms, 2×2×2 k-mesh) to 19 s (50 atoms, 2×2×2 k-mesh) on 16 vCPUs (AMD EPYC), summing to 5.5 min.", "r²SCAN DFPT permittivity and Born charges with their ground state (10 atoms, 81 k-points, further k-points of its own for the field's response): 22 s on 16 vCPUs (AMD EPYC).", "phono3py and FourPhonon, phonon Boltzmann transport with three-phonon scattering and randomly sampled four-phonon processes, after a fit of force constants to given forces (10 atoms, 1,050 three-phonon q-points): 5.5 min on 16 vCPUs (Intel Xeon).", "Together these used 6.3 vCPU-hours."]}}